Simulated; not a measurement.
{"formula": "Mg2Co5InB2", "space_group": "P4/mbm", "property": "plasma frequency and Fermi velocity", "method": {"name": "r²SCAN", "program": "The DFT code and BoltzTraP2 26.3.1", "known_error": "In our tests on 28 metals, its plasma frequencies missed the measured ones by 13% in the median and were mostly too high, most of all in the magnets Fe and FeSn, at 1.7 and 2.6 times the measured."}, "notes": ["BoltzTraP2 interpolated the bands from 410 irreducible k-points. The sums over the Fermi surface are at 300 K, without spin–orbit coupling. The plasma frequency is Drude's, unscreened. All electrons are taken to have one mean free path λ, which isn't calculated. Correlations that make electrons heavier are left out.", "These are the figures of the magnetic order that is given, and can change much with that order.", "The remaining notes are on the crystal's structure and ground state.", "r²SCAN puts the magnetic metals Cr, Fe and Co too low in energy beside many of their compounds, so one that has been made can seem unstable, most of all where that element is among its competing phases.", "r²SCAN can give a metal moments that are too large, or that the real one lacks, and can choose the wrong order."], "caution": "The crystal's structure or ground state is in some doubt; see the notes after the results.", "values": {"plasma_frequency_eV": 2.16, "rms_fermi_velocity_1e5_m_per_s": 2.13, "resistivity_times_mean_free_path_1e-16_ohm_m2": 25.0, "lowest_plasma_frequency_eV": 1.43, "highest_plasma_frequency_eV": 3.14, "resistivity_times_mean_free_path_along_best_axis_1e-16_ohm_m2": 12.7, "resistivity_times_mean_free_path_along_worst_axis_1e-16_ohm_m2": 48.6}, "structure": {"cell": {"a": 8.933, "c": 2.884}, "sites": [["Mg", "4g", 0.1775, 0.6775, 0], ["Co", "2c", 0, 0.5, 0.5], ["Co", "8j", 0.0693, 0.2327, 0.5], ["In", "2a", 0, 0, 0], ["B", "4g", 0.3805, 0.8805, 0]], "relaxed_in": "r²SCAN", "starting_structure": "a calculated one from the Alexandria database"}, "ground_state": {"method": "r²SCAN", "program": "dft", "energy_above_hull_meV_per_atom": 76, "magnetic_order": "antiferromagnetic", "kind_of_order_is_decided_in_this_method": false}, "notes_on_the_results": {"notes": ["The plasma frequency is 1.43 eV in the ab plane and 3.14 along c, with a root mean square of 2.16. On their own k-mesh, these sums have 0.45 states per eV and atom at the Fermi level.", "The resistivity times λ is 48.6 × 10⁻¹⁶ Ω m² in the ab plane and 12.7 along c, with a harmonic mean of 25.0.", "The remaining notes are on the crystal's structure and ground state.", "The magnetic order is undecided, since the lowest states are too close to rank with confidence."]}, "run_times": {"this_property": ["r²SCAN single point with band energies, 6 runs (20 atoms, 384 k-points, spin-polarised): from 35 s (bands at 65 k-points) to 1.7 min (bands at 320 k-points) on 16 vCPUs (AMD EPYC), summing to 6.8 min.", "BoltzTraP2, band interpolation and Boltzmann transport, 3 runs (20 atoms, 28 bands): from 5 s (65 irreducible k-points) to 7 s (410 irreducible k-points) on 4 vCPUs (Intel Xeon), summing to 17 s.", "Together these used 1.8 vCPU-hours."]}}